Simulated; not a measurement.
{"formula": "GeS2", "space_group": "I-42d", "property": "point defect", "of": {"defect": "Cl on S's site"}, "method": {"name": "HSE06 supercell at one k-point, with the atoms held where r²SCAN left them after a search in PBEsol, and corrected for its size", "program": "VASP 6.6.1, with our DFT code for the band gap and the permittivities, and pydefect 0.10.1 for the correction", "known_error": "Twenty donors' levels were 0.13 eV from measured ones on average, but the eight deeper than 0.1 eV were 0.3 off and the worst 1.2."}, "notes": ["Charges from +1 to −1 were calculated, in a supercell of 48 atoms whose images lie 11.4 Å apart. There, at one mean-value k-point, away from Γ, VASP relaxed nine defect structures with PBEsol, and then, with r²SCAN, the best at each charge that the defect held. A relaxation stops, often at its first step in the second functional, once it is predicted to gain under 4 meV more in the first or 8 meV in the second, and that gain is counted. One that runs out of steps may have up to 50 meV left. The size correction (after Kumagai and Oba) uses a static permittivity of 7.5 to 9.0 by axis.", "Only the nearest neighbours are listed, so longer bonds may be left out.", "The remaining notes are on the crystal's structure and ground state.", "The measured crystal that matches it was made under high pressure, and may be only metastable at normal pressure.", "A real form can lie above another if it is made at high pressure or temperature. DFT can also misrank two forms, as r²SCAN puts rutile above anatase, and hcp Co above bcc.", "The gap in r²SCAN is typically 20 to 30% too narrow, by our tests."], "caution": "Some of these results are doubtful; see the notes after them.", "values": {"host_band_gap_eV": 3.7, "stable_charges": [1, 0, -1], "transition_levels": [{"charges": "+1/0", "above_valence_band_eV": 2.17, "below_conduction_band_eV": 1.53}, {"charges": "0/-1", "above_valence_band_eV": 2.2, "below_conduction_band_eV": 1.5}]}, "structure": {"cell": {"a": 5.676, "c": 9.018}, "sites": [["Ge", "4a", 0, 0, 0], ["S", "8d", 0.2283, 0.25, 0.125]], "relaxed_in": "r²SCAN", "starting_structure": "a measured one from the Crystallography Open Database"}, "ground_state": {"method": "r²SCAN", "program": "our DFT code", "energy_above_hull_meV_per_atom": 7, "magnetic_order": "none"}, "notes_on_the_results": {"notes": ["VASP then ran HSE06 on three of the defect's structures and on the perfect cell, with the atoms held. Those are the states that were stable in r²SCAN or might become so, and the hybrid hasn't tested any other charge. The valence-band top is the perfect cell's highest level, moved by r²SCAN's step from its k-point to the true top, and the gap of 3.7 eV is HSE06's by our DFT code.", "As the Fermi level rises through the gap, the defect's charge goes from +1 to 0, then −1. (+1/0) lies 2.17 eV above the valence-band top and 1.53 eV below the conduction-band bottom. (0/−1) lies 2.20 eV above the valence-band top and 1.50 eV below the conduction-band bottom.", "Counting from the valence-band top, the study from r²SCAN's energies, in the same gap, has (+1/0) at 2.10 eV; (0/−1) at 2.18 eV.", "At a charge of +1, it has 2 Ge at 2.38 Å, where S had 2 Ge at 2.23 Å. At a charge of 0, with one unpaired electron and 40% of the atoms' spin on one Ge, it has 1 Ge at 2.15 Å, where S had 2 Ge at 2.23 Å (of which 1 Ge is now 3.66 Å away), and one Ge atom has moved 1.4 Å away from the defect's site. At a charge of −1, it has 1 Ge at 2.16 Å, where S had 2 Ge at 2.23 Å (of which 1 Ge is now 3.03 Å away), and lies 0.9 Å off the site.", "The charge 0 is stable by only 0.02 eV, which is within this method's error, so it may not be stable at all. HSE06 often makes so wide a gap too narrow, by a few tenths of an eV or, in the widest, by over 2 eV, so levels may lie further from one edge or both than is given, and one just inside the true gap may be missed.", "The remaining notes are on the crystal's structure and ground state.", "Its volume ends 6% larger than in the measured structure from which it began, which is beyond the usual error.", "The crystal lies 7 meV per atom above another structure of this formula, a measured one (COD 2106673) in space group P2_1/c, whose strongest bonds, judged by their lengths, form layers."]}, "run_times": {"this_property": ["Our DFT code, r²SCAN single point (6 atoms, 75 k-points): 5 s on 4 vCPUs (AMD EPYC).", "Our DFT code, HSE06 single point with band energies (6 atoms, 75 k-points, bands at 7 k-points): 40 s on 16 vCPUs (AMD EPYC).", "Our DFT code, r²SCAN single point with band energies (6 atoms, 5×5×5 k-mesh, bands at 4 k-points): 6 s on 4 vCPUs (AMD EPYC).", "Our DFT code, r²SCAN DFPT Γ-point phonons, permittivity and Born charges with their ground state (6 atoms, 75 k-points, further k-points of its own for the field's response): 14 s on 16 vCPUs (AMD EPYC).", "pydefect, finite-size charge corrections, 10 runs: 1 to 3 s each on 4 vCPUs (AMD EPYC), summing to 19 s.", "Its runs, timed or not, include those on the perfect crystal, and the semilocal search for the defect's structures."]}}